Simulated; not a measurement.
{"formula": "BaPdCl5", "space_group": "Immm", "property": "band gap", "method": {"name": "HSE06, without phonons or spin–orbit coupling", "program": "dft", "known_error": "We have no test on such magnets, and in our tests on 44 magnetic insulators of 3d metals HSE06 missed the measured gap by 0.7 eV on average."}, "notes": ["Whether the gap is direct is judged in the zone of the magnetic cell, which is twice as large as the crystal's primitive cell and folds its bands.", "The remaining notes are on the crystal's structure and ground state.", "r²SCAN+rVV10 can choose the wrong magnetic order, or give one to a crystal that really has none."], "structure": {"cell": {"a": 4.976, "b": 6.604, "c": 10.983}, "sites": [["Ba", "2a", 0, 0, 0], ["Pd", "2c", 0.5, 0.5, 0], ["Cl", "2d", 0.5, 0, 0.5], ["Cl", "8l", 0, 0.255, 0.3549]], "relaxed_in": "r²SCAN+rVV10", "starting_structure": "a calculated one from the Open Quantum Materials Database"}, "values": {"band_gap_eV": 1.07, "gap_type": "indirect", "least_direct_gap_eV": 1.12, "sizes_of_the_largest_moments_within_atomic_spheres_μB": {"Pd": 0.3}}, "ground_state": {"method": "r²SCAN+rVV10", "program": "dft", "energy_above_hull_meV_per_atom": 17, "band_gap_eV": 0.3, "magnetic_order": "antiferromagnetic"}, "run_times": {"this_property": ["HSE06 single point with band energies (14 atoms, 3×3×3 k-mesh, bands at 9 k-points, spin-polarised): 55 s on 16 vCPUs (Intel Xeon)."]}}